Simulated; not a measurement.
{"formula": "Cu15AuAl4", "space_group": "P4/mmm", "property": "electric field gradients and quadrupole couplings", "method": {"name": "r²SCAN", "program": "dft", "known_error": "In our tests on 74 crystals, 83 quadrupole couplings of various elements lay typically 10% from the measured ones, and within 25% four times in five, though small ones can be far off."}, "notes": ["Spin–orbit coupling is left out, which can move the gradients at and beside Au. In our tests it moved some heavy elements' by next to nothing, and Bi's in Bi₂Se₃ by over half."], "caution": "Some of these results are doubtful; see the notes after them.", "values": {"sites": null}, "structure": {"cell": {"a": 3.677, "c": 18.159}, "sites": [["Cu", "1a", 0, 0, 0], ["Cu", "2e", 0, 0.5, 0.5], ["Cu", "2g", 0, 0, 0.2046], ["Cu", "2g", 0, 0, 0.4012], ["Cu", "4i", 0, 0.5, 0.106], ["Cu", "4i", 0, 0.5, 0.3028], ["Au", "1c", 0.5, 0.5, 0], ["Al", "2h", 0.5, 0.5, 0.2034], ["Al", "2h", 0.5, 0.5, 0.4016]], "relaxed_in": "r²SCAN", "starting_structure": "a calculated one from the Alexandria database"}, "ground_state": {"method": "r²SCAN", "program": "dft", "energy_above_hull_meV_per_atom": 15, "magnetic_order": "none"}, "notes_on_the_results": {"notes": ["The gradients are for atoms at rest. Vzz is the tensor's principal value of largest size, in 10²¹ V/m², and η its asymmetry. C_Q is the size of eQVzz/h, for ¹⁹⁷Au, which has spin 3/2 and Q = +547 mb (Stone, IAEA, INDC(NDS)-0833, 2021). A site's number counts its element's sites in the structure's order. None is given as a value, since a gradient at Au didn't settle.", "The gradient at Au didn't settle, since its Vzz of about −0.06 changes by 0.14 on a coarser mesh of k-points.", "Vzz at other sites: Cu1 +1.85, Cu2 −2.58, Cu3 −2.55, Cu4 −2.18, Cu5 −1.05, Cu6 −2.77, Al1 −0.01, Al2 +0.11.", "At another element's site that isn't called unsure, a coarser mesh of k-points may change the gradient by up to a quarter, or by 0.04 × 10²¹ V/m² where it is small."]}, "run_times": {"this_property": ["r²SCAN single point with electric field gradients, 2 runs (20 atoms, 800 eV cutoff): 76 s (392 k-points) and 2.2 min (864 k-points) on 16 vCPUs (Intel Xeon)."]}}